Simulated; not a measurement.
{"formula": "TlPaBr6", "space_group": "R-3", "property": "relaxed structure and formation energy", "method": {"name": "r²SCAN+rVV10", "program": "dft", "known_error": "On compounds of Pa to Cm in our tests, with or without rVV10, it missed over 50 measured formation enthalpies by 0.07 to 0.08 eV per atom and 147 volumes by 2.2% on average. Its competing phases and elements may have used any of our builds. Put on one zero, their energies agreed within 0.13 meV per atom in nine of ten, but about one magnetic run in fifty ended in another state."}, "notes": ["The values with spin–orbit coupling rest on a further run, with no atom moved. All the others leave it out. With Pa to Cm we haven't tested the coupling's effect on the formation energy against measurement, and it can differ much between functionals and between programs.", "The hull is built from a list of measured and predicted phases of these elements, in the same method. Most of those were relaxed by a learned potential and then loosely by DFT, which in a few left the potential's cell as it was.", "In our tests the cohesive energies of Th to Cm missed by up to 1 eV per atom.", "Without spin–orbit coupling, which lowers free atoms of Tl, Pb, Bi and Po, the cohesive energy is too high.", "Few compounds of Pa have been made, so a missing competing phase is likelier than usual.", "Protactinium has no stable isotope, so this crystal is radioactive.", "Where empty 5f levels set the gap, that in r²SCAN+rVV10 can be far narrower than a hybrid functional's, and we haven't tested it against measurement.", "With spin–orbit coupling a gap in r²SCAN+rVV10 is usually too narrow, so it needn't be nearer the real one than the gap without."], "values": {"formation_energy_eV_per_atom": -1.438, "energy_above_hull_meV_per_atom": 0, "cohesive_energy_eV_per_atom": 3.7, "band_gap_eV": 1.98, "gap_is_direct": true, "least_direct_gap_eV": 1.98, "density_g_per_cm3": 5.21, "volume_Å3_per_atom": 36.48, "magnetic_order": "none", "formation_energy_with_spin_orbit_eV_per_atom": -1.426, "band_gap_with_spin_orbit_eV": 1.81, "least_direct_gap_with_spin_orbit_eV": 1.81, "dimensions_of_bonding": 3, "is_polar": false, "nearest_neighbours_Å": {"Pa–Br": 2.71, "Tl–Br": 3.28}, "neighbours": {"Tl": "6 Br at 3.28 Å [TlBr₆ octahedron, angles 86 to 94°]", "Pa": "6 Br at 2.71 Å [PaBr₆ octahedron]", "Br": "1 Pa at 2.71 Å and 1 Tl at 3.28 Å"}, "lowest_mixture_of_other_formulas": [{"formula": "PaBr5", "space_group": "P2_1/c", "share_of_atoms": 0.75, "formation_energy_eV_per_atom": -1.562, "structure_is_from": "the Materials Project"}, {"formula": "TlBr", "space_group": "Pm-3m", "share_of_atoms": 0.25, "formation_energy_eV_per_atom": -0.954, "structure_is_from": "the Materials Project"}], "energy_above_that_mixture_meV_per_atom": -28}, "structure": {"cell": {"a": 7.151, "c": 19.772}, "sites": [["Tl", "3a", 0, 0, 0], ["Pa", "3b", 0, 0, 0.5], ["Br", "18f", -0.0015, 0.3867, 0.0885]], "relaxed_in": "r²SCAN+rVV10", "before_relaxation": {"source": "a calculated one from the Alexandria database", "space_group": "R-3", "cell": {"a": 7.477, "c": 20.583}, "sites": [["Tl", "3a", 0, 0, 0], ["Pa", "3b", 0, 0, 0.5], ["Br", "18f", 0.0199, 0.3863, 0.0906]]}}, "notes_on_the_results": {"notes": ["DFT reaches this structure both by itself and after a learned potential has taken the relaxation's first steps. No distortion of lower symmetry was looked for, except any that an order of spins or orbitals brings, so the crystal may be unstable against one.", "Through its 6 Br, Tl shares corners with 6 Pa. Through its 6 Br, Pa shares corners with 6 Tl.", "The formation energy is relative to hcp Tl, tetragonal Pa and solid Br₂.", "Another structure of this formula, one from Alexandria in space group C2/m, lies 4 meV per atom above the crystal, which counts as a tie, and has nearly the same volume.", "No moments survive from a start with parallel spins.", "The band gap is direct, at Γ."]}, "run_times": {"relaxation_and_ground_state": ["The learned potential PET-MAD, first guess at the structure, which DFT may not use (8 atoms): 15 s on 4 vCPUs (AMD EPYC).", "r²SCAN+rVV10 single point, 3 runs (8 atoms): from 5 s (25 k-points) to 13 s (3×3×3 k-mesh, spin-polarised) on 4 vCPUs, summing to 28 s.", "r²SCAN+rVV10 relaxation, 2 runs (8 atoms): 7 s (162 k-points, 2 steps) and 9 s (50 k-points, 6 steps) on 16 vCPUs (AMD EPYC).", "r²SCAN+rVV10 relaxation, 2 runs (8 atoms, 25 k-points): 12 s (5 steps) and 13 s (4 steps) on 4 vCPUs.", "r²SCAN+rVV10 single point with band energies, 2 runs (8 atoms, 50 k-points): 8 s (bands at 11 k-points) and 13 s (bands at 40 k-points) on 4 vCPUs (Intel Xeon).", "r²SCAN+rVV10+SOC single point with band energies, 2 runs (8 atoms, 25 k-points): 6 s (bands at 10 k-points) and 7 s (with a search for the band edges over many further k-points) on 16 vCPUs (AMD EPYC).", "Together these used 14 vCPU-minutes."]}}